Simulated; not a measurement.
{"formula": "RbTl2UCl6", "space_group": "R3", "property": "refractive index and optical absorption", "method": {"name": "r²SCAN+U by independent particles, moved to HSE06's gap, without excitons, local fields, phonons or spin–orbit coupling", "program": "dft", "known_error": "We have no test on magnets, and in our tests on 54 other crystals with direct gaps over 1.2 eV, it missed the refractive index measured below the gap by 3% on average."}, "notes": ["In a magnet one shift for all transitions is crude, and those within an ion's own shell, which colour many such crystals, are missing. With Tl and uranium, spin–orbit coupling could lower the edge by anything from almost nothing to about 1.2 eV, and no value from this spectrum is corrected for that. If p, d or f levels of Tl and uranium form a band edge, spin–orbit coupling mixes them, which can brighten a weak or forbidden transition, though not one that parity forbids. r²SCAN+U misplaces the f levels of uranium, so the transitions from or to them are unreliable.", "Spin–orbit coupling, which is left out, splits a partly filled f shell, and may change the gap and this spectrum markedly.", "The onsets share the error of HSE06's gap. We have no test on such magnets, and in our tests on four magnetic dioxides of actinides HSE06 missed the measured gap by 0.3 eV on average.", "Coordinates of k are in the reciprocal axes of the conventional cell.", "The remaining notes are on the crystal's structure and ground state.", "The ground state's moments on uranium are the spins alone, without the orbital moments that spin–orbit coupling brings. The real moments on uranium, and their order, may be quite different, or they may vanish.", "In our tests on UO₂, CeO₂ and CeF₃, the gap in r²SCAN+U was about 1 to 3 eV too narrow (against the measured gaps in Chen and Kaltsoyannis, J. Phys. Chem. C 126, 11426, 2022; Lukens et al., Chemical Science, 2023; and Itoh et al., Journal of Luminescence, 2009).", "With spin–orbit coupling a gap in r²SCAN+U is usually too narrow, so it needn't be nearer the real one than the gap without.", "r²SCAN+U can choose the wrong magnetic order, or give one to a crystal that really has none."], "caution": "The crystal's structure or ground state is in some doubt; see the notes after the results.", "structure": {"cell": {"a": 7.968, "c": 19.894}, "sites": [["Rb", "3a", 0, 0, 0], ["Tl", "3a", 0, 0, 0.212], ["Tl", "3a", 0, 0, 0.7219], ["U", "3a", 0, 0, 0.5104], ["Cl", "9b", 0.0047, 0.7348, 0.6006], ["Cl", "9b", 0.0614, 0.3439, 0.1068]], "relaxed_in": "r²SCAN+U (U = 1 eV on uranium)", "starting_structure": "a calculated one from the Alexandria database"}, "values": {"refractive_index_at_long_wavelengths": 1.77, "electronic_permittivity": 3.12, "refractive_index_at_589_nm": 1.82, "refractive_index_at_589_nm_by_polarisation": {"across c": 1.82, "along c": 1.81}, "birefringence_at_long_wavelengths": 0.015, "birefringence_at_589_nm": 0.016, "abbe_number": 17, "onset_of_direct_absorption_at_1_per_μm_eV": 2.93, "onset_above_band_gap_eV": 0.1, "onset_of_direct_absorption_at_10_per_μm_eV": 3.57, "direct_absorption_at_589_nm_per_μm": 0, "efficiency_of_an_ideal_solar_cell_0.5_μm_thick_by_direct_absorption_percent": 5.2}, "ground_state": {"method": "r²SCAN+U", "program": "dft", "energy_above_hull_meV_per_atom": 42, "magnetic_order": "ferromagnetic", "kind_of_order_is_decided_in_this_method": false}, "notes_on_the_results": {"notes": ["Every transition is moved up by 0.55 eV, which makes the least direct gap 2.86 eV, as in HSE06. The band gap in HSE06 is 2.83 eV, and without phonons nothing is absorbed between the two.", "The transition across r²SCAN+U's least direct gap, at the zone-boundary point k = (0, 0.5, 1), is weak: its Kane energy 2|p|²/m is 0.02 eV, as a mean over polarisations (0.01 across c and 0.04 along c). That is summed over the 3 transitions within about 0.03 eV of the lowest. The first transition at that point whose mean Kane energy is 1 eV or more lies 2.77 eV higher.", "The polarisations' onsets lie close together: their spread, from where one reaches 1 per μm to where all do, is 0.03 eV.", "Up to 10 eV, the mean ε₂, smoothed by 0.1 eV, has peaks of 0.82 at 3.6 eV, 3.3 at 6.0 eV and 5.5 at 6.8 eV.", "Sunlight (AM1.5G) offers 2.9 mA/cm² above the band gap of 2.83 eV, of which a film 500 nm thick on a mirror, with no reflection at its front, absorbs 2.2. With only the radiative loss of a perfect absorber with that gap, a film's efficiency would be 5.2%.", "The remaining notes are on the crystal's structure and ground state.", "The magnetic order is undecided, since the lowest states are too close to rank with confidence. The spins lie 8.0 Å or more apart and hardly couple, so they would be paramagnetic at all but the lowest temperatures."]}, "run_times": {"this_property": ["HSE06 single point with band energies, 2 runs (10 atoms, 3×3×3 k-mesh, bands at 3 k-points, spin-polarised): 4.0 to 4.5 min each on 16 vCPUs (Intel Xeon).", "PBEsol+U single point, 3 runs (10 atoms, 2×2×2 k-mesh, spin-polarised): 9 to 47 s each on 4 vCPUs (Intel Xeon), summing to 77 s.", "PBEsol+U search for the lowest filling of the orbitals (10 atoms, 2×2×2 k-mesh, spin-polarised, light settings): 72 s on 4 vCPUs (Intel Xeon).", "r²SCAN+U single point with independent-particle optics, 2 runs (10 atoms, 128 k-points, spin-polarised): 63 s (1 k-point for the optics, 34 empty bands) and 7.5 min (74 empty bands, k·p interpolation between the k-points) on 16 vCPUs (Intel Xeon).", "Together these used 4.7 vCPU-hours."]}}